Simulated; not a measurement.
{"formula": "Li2AlVO4", "space_group": "P-1", "property": "band gap", "method": {"name": "HSE06, without phonons or spin–orbit coupling", "program": "dft", "known_error": "In our tests on seven magnetic oxides of Ti or V, HSE06's gap was 0.9 to 2.2 eV wider than the measured one."}, "notes": ["Whether the gap is direct is judged in the zone of the magnetic cell, which is twice as large as the crystal's primitive cell and folds its bands.", "Excitations within a partly filled d shell can absorb light far below this gap.", "The remaining notes are on the crystal's structure and ground state.", "r²SCAN+U can choose the wrong magnetic order, or give one to a crystal that really has none."], "values": {"band_gap_eV": 2.94, "gap_type": "indirect", "least_direct_gap_eV": 3.01, "sizes_of_the_largest_moments_within_atomic_spheres_μB": {"V": 1.53}}, "structure": {"cell": {"a": 5.025, "b": 5.803, "c": 7.549, "alpha": 79.53, "beta": 71.53, "gamma": 89.58}, "sites": [["Li", "2i", 0.4964, 0.2367, 0.007], ["Li", "2i", 0.4988, 0.5984, 0.6663], ["Li", "2i", 0.5012, 0.0805, 0.6679], ["Al", "1a", 0, 0, 0], ["Al", "2i", 0.0035, 0.8405, 0.6672], ["V", "1c", 0, 0.5, 0], ["V", "2i", 0.0012, 0.6633, 0.3354], ["O", "2i", 0.215, 0.1155, 0.5028], ["O", "2i", 0.2178, 0.9633, 0.1689], ["O", "2i", 0.2207, 0.8051, 0.8358], ["O", "2i", 0.2216, 0.2794, 0.8447], ["O", "2i", 0.222, 0.4392, 0.1803], ["O", "2i", 0.2295, 0.636, 0.5116]], "relaxed_in": "r²SCAN+U (U = 1 eV on V)", "starting_structure": "a calculated one from the Materials Project"}, "ground_state": {"method": "r²SCAN+U", "program": "dft", "energy_above_hull_meV_per_atom": 19, "band_gap_eV": 1.42, "magnetic_order": "antiferromagnetic"}, "run_times": {"this_property": ["HSE06 single point with band energies (48 atoms, 18 k-points, bands at 8 k-points, spin-polarised): 2.6 min on 16 vCPUs (Intel Xeon)."]}}